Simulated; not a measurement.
{"formula": "Y5Rh2In", "space_group": "I4/mcm", "property": "magnetic ground state among collinear orders", "method": {"name": "r²SCAN", "program": "dft", "known_error": "On metals with no moment on V to Ni or in an f shell in our tests, it told rightly whether a magnet has a net moment or is an antiferromagnet in 4 of 7, gave moments to 7 of 18 that have no magnetic order, and made weak magnets' moments several times too large. Its competing phases and elements may have used any of our builds. Put on one zero, their energies agreed within 0.13 meV per atom in nine of ten, but about one magnetic run in fifty ended in another state."}, "notes": ["The moments are spins alone, and a site's is that within a sphere whose radius is about 0.4 of its atom's shortest bond.", "A label such as Y2 counts that element's sites, in the structure's order.", "The polarisation is averaged over about 0.1 eV."], "caution": "Some of these results are doubtful; see the notes after them.", "values": {"magnetic_order": "ferromagnetic", "kind_of_order_is_decided_in_this_method": false, "net_moment_μB_per_formula_unit": 0.62, "magnetisation_T": 0.035, "site_moments_μB": {"Y2": 0.03}, "spin_polarisation_at_fermi_level_percent": 3, "list_of_orders": [{"order": "parallel spins", "energy_meV_per_magnetic_atom": 0}, {"order": "no moments", "energy_meV_per_magnetic_atom": 4.8}]}, "structure": {"cell": {"a": 7.763, "c": 13.592}, "sites": [["Y", "4c", 0, 0, 0], ["Y", "16l", 0.1592, 0.6592, 0.1349], ["Rh", "8h", 0.3602, 0.8602, 0], ["In", "4a", 0, 0, 0.25]], "relaxed_in": "r²SCAN", "starting_structure": "a calculated one from the Alexandria database"}, "ground_state": {"method": "r²SCAN", "program": "dft", "energy_above_hull_meV_per_atom": 17}, "notes_on_the_results": {"notes": ["By their coarse meshes of k-points, the list's energies can be several meV off.", "The magnetic order is undecided, since a rougher run with opposed spins, which are slight within the atomic spheres, ended near or below parallel spins and wasn't followed up. The values are for the lowest of the other states. DFT often gives a metal weak moments that the real one lacks, so this one's may not be real.", "No state is clearly lower than this one, of those found from eight collinear starts. The list's distances and energies, per magnetic atom, are from rougher runs with fewer k-points, on the structure relaxed from parallel spins. With the full k-points, and relaxed only where that promised a gain, the best other state lies 5.4 meV per magnetic atom higher. One rougher run, whose opposed spins are slight within the atomic spheres, ended 0.7 meV per magnetic atom below parallel spins, and isn't counted among the other states. So parallel spins may lead by less or not at all. The atoms that count as magnetic here are 4/5 of the Y and all of the Rh."]}}